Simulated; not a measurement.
{"formula": "Li2CN2", "space_group": "I4/mmm", "property": "point defect", "of": {"defect": "interstitial N"}, "method": {"name": "HSE06 supercell at one k-point, with the atoms held where r²SCAN left them after a search in PBEsol, and corrected for its size", "program": "VASP 6.6.1, with our DFT code for the band gap and the permittivities, and pydefect 0.10.1 for the correction"}, "notes": ["Charges from +1 to −3 were calculated, in a supercell of 80 atoms whose images lie 10.3 Å apart. There, at one mean-value k-point, away from Γ, VASP relaxed 17 defect structures with PBEsol, and then, with r²SCAN, the best at each charge that the defect held. A relaxation stops, often at its first step in the second functional, once it is predicted to gain under 4 meV more in the first or 8 meV in the second, and that gain is counted. One that runs out of steps may have up to 50 meV left. The size correction (after Kumagai and Oba) uses a static permittivity of 4.0 to 7.0 by axis.", "Each charge's spin was chosen at a k-point that splits degenerate levels, and in PBEsol unless another came close there, so a higher one may be the true one. Only its likeliest places were calculated, so a lower one may have been missed. Only the nearest neighbours are listed, so longer bonds may be left out.", "The remaining notes are on the crystal's structure and ground state.", "The gap in r²SCAN is typically 20 to 30% too narrow, by our tests."], "caution": "Some of these results are doubtful; see the notes after them.", "values": {"host_band_gap_eV": 4.89, "stable_charges": [1, 0, -1, -2], "transition_levels": [{"charges": "+1/0", "above_valence_band_eV": 2.79, "below_conduction_band_eV": 2.1}, {"charges": "0/-1", "above_valence_band_eV": 3.22, "below_conduction_band_eV": 1.67}, {"charges": "-1/-2", "above_valence_band_eV": 4.29, "below_conduction_band_eV": 0.61}]}, "structure": {"cell": {"a": 3.656, "c": 8.705}, "sites": [["Li", "4d", 0, 0.5, 0.25], ["C", "2a", 0, 0, 0], ["N", "4e", 0, 0, 0.141]], "relaxed_in": "r²SCAN", "starting_structure": "a measured one from the Crystallography Open Database"}, "ground_state": {"method": "r²SCAN", "program": "our DFT code", "energy_above_hull_meV_per_atom": 0, "magnetic_order": "none"}, "notes_on_the_results": {"notes": ["VASP then ran HSE06 on four of the defect's structures and on the perfect cell, with the atoms held. Those are the states that were stable in r²SCAN or might become so, and the hybrid hasn't tested any other charge. The valence-band top is the perfect cell's highest level, moved by r²SCAN's step from its k-point to the true top, and the gap of 4.9 eV is HSE06's by our DFT code.", "As the Fermi level rises through the gap, the defect's charge goes from +1 to 0, then −1, then −2. (+1/0) lies 2.79 eV above the valence-band top and 2.10 eV below the conduction-band bottom. (0/−1) lies 3.22 eV above the valence-band top and 1.67 eV below the conduction-band bottom. (−1/−2) lies 4.29 eV above the valence-band top and 0.61 eV below the conduction-band bottom.", "Counting from the valence-band top, the study from r²SCAN's energies, in the same gap, has (+1/0) at 2.61 eV; (0/−1) at 3.47 eV; (−1/−2) at 4.00 eV.", "At a charge of −2, with one unpaired electron and 88% of the atoms' spin on one N, it has 4 Li at 1.97 Å, and 4 Li atoms have moved 0.8 to 1.0 Å towards it. At a charge of −1, it has 1 C at 1.21 Å and 1 N at 1.39 Å. At a charge of 0, with one unpaired electron and 78% of the atoms' spin on two N, it has 1 N at 1.16 Å, and one N atom has moved 2.2 Å towards it. At a charge of +1, it has 1 N at 1.12 Å, and one N atom has moved 2.3 Å towards it.", "At a charge of +1, HSE06 leaves a force of 1.8 eV/Å, net of any in the perfect cell, on an atom, so that state might gain up to some tenths of an eV by relaxing.", "HSE06 often makes so wide a gap too narrow, by a few tenths of an eV or, in the widest, by over 2 eV, so levels may lie further from one edge or both than is given, and one just inside the true gap may be missed.", "The remaining notes are on the crystal's structure and ground state.", "Learned potentials relaxed some other structures of this formula and put them higher, and DFT didn't calculate them, so one may still be lower."], "on_the_method": {"known_error": "This sort of defect wasn't checked systematically, but donors' levels deeper than 0.1 eV were 0.3 eV from measured ones on average, and anion vacancies' 0.5 eV."}}, "run_times": {"this_property": ["Our DFT code, r²SCAN single point (5 atoms, 147 k-points): 4 s on 4 vCPUs (AMD EPYC).", "Our DFT code, HSE06 single point with band energies (5 atoms, 75 k-points, bands at 1 k-point): 4 s on 16 vCPUs (AMD EPYC).", "Our DFT code, r²SCAN single point with band energies (5 atoms, 432 k-points, bands at 4 k-points): 5 s on 4 vCPUs (AMD EPYC).", "Our DFT code, r²SCAN DFPT Γ-point phonons, permittivity and Born charges with their ground state (5 atoms, 147 k-points, further k-points of its own for the field's response): 12 s on 4 vCPUs (AMD EPYC).", "pydefect, finite-size charge corrections, 23 runs: 2 to 4 s each on 4 vCPUs (AMD EPYC), summing to 66 s.", "Its runs, timed or not, include those on the perfect crystal, and the semilocal search for the defect's structures."]}}